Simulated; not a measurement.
{"material": "amorphous Ge₄₉Sb₁₂Se₃₉", "family": "infrared chalcogenide glasses", "design": {"base": "Ge", "second": "Se", "second_percent": 39, "third": "Sb", "third_percent": 12, "fourth": null, "fourth_percent": 0}, "nominal_atomic_percent": {"Ge": 49.0, "Sb": 12.0, "Se": 39.0}, "method": "A learned potential (a NEP) cooled 6 melts of about 100 atoms (starting temperature 1200 K) at 0.7 K/ps, under 0.3 GPa, and another, PET-MAD, annealed them. r²SCAN+rVV10 then relaxed each glass's atoms and volume at 0 K. The melts were cooled under a load, which was chosen to bring six trial glasses near their measured densities. So fast a quench leaves more disorder than a real glass has, and the composition may really crystallise or unmix. The cells were relaxed in r²SCAN+rVV10 at one k-point, without spin, first by VASP and then more tightly by our DFT code, which moved a cell's atoms by up to 0.51 Å. The density, the neighbours, the spectrum and HSE06's levels are our DFT code's, of the cells as it left them. The moduli, the formation energy and any dielectric constant are VASP's, of the cells as VASP had left them. A cell counts as relaxed if no force is over 0.15 eV/Å. A learned potential proposes how the ions follow a strain or a field, and directions in which it slides are pinned. That can leave one cell's modulus a fifth too high. The moduli are Voigt's averages, an upper bound. Neighbours are counted within 0.4 Å of the sum of their covalent radii but not across four-membered rings, and their means are over the atoms. The mean bond length averages each kind of bond's median. The formation energy is from the elements' crystals and molecules, whose runs had their own cutoff and k-meshes, with no correction. The electrons' responses are plain r²SCAN's. The spectrum is our DFT code's, of independent electrons on a 2×2×2 mesh, with the empty bands raised by HSE06's shift. Tauc's line is fitted where α is 100,000 to 400,000 per cm. The index is at 1550 nm, from that spectrum alone. The index leaves out the defects' absorption, below the Tauc gap or under 0.25 eV in r²SCAN. A nearly gapless cell's index can be a fifth from the others'. In plain r²SCAN the mean gap of the cells is 0.41 eV at Γ, but 0.19 eV on the spectrum's mesh, so a gap at Γ can overstate a cell's band gap.", "check_against_measurements": {"summary": "Against measurements on chalcogenide films and glasses, this method's mean error, and its root-mean-square error in a change, were: density 3% low and 4% (32 cases, and 1 with no value); Young's modulus 14% low and 20% (32 cases); index 7% high and 11% (18 cases); dielectric constant κ 4% high and 24% (8 cases, and 2 with no value); Tauc gap 22% low and 29% (27 cases). Over amorphous materials of all sorts, they were 1% high and 2% for 50 bond lengths, and 1% high and 13% for 53 coordination numbers. Between like materials the Tauc gap did no better than predicting no change. There were too few cases to judge dielectric constant κ. No formation energy or thermal conductivity was compared. The check didn't have our DFT code's relaxation, spectra and levels, so the errors with those are untested.", "properties": {"density": {"bar": "met", "least_change_taken_as_resolved": "10%"}, "Young's modulus": {"bar": "missed, with an error in a change of 20%, against a bar of 13% and 44% for predicting no change", "least_change_taken_as_resolved": "22%"}, "refractive index": {"bar": "missed, with an error in a change of 11%, against a bar of 3.5% and 22% for predicting no change", "least_change_taken_as_resolved": "13%"}, "mean bond length": {"bar": "missed, with an error in a change of 2.7% among films, against a bar of 2% and 22% for predicting no change", "least_change_taken_as_resolved": "4%"}, "mean coordination number": {"bar": "missed, with an error in a change of 13% (15% among films), against a bar of 10% and 69% for predicting no change", "least_change_taken_as_resolved": "17%"}}, "failed": {"Tauc gap, between like materials": "an error in a change of 29%, against a bar of 9% and 24% for predicting no change"}}, "density_g_per_cm3": {"mean": 5.066, "standard_error": 0.022, "cells": 6}, "youngs_modulus_gpa": null, "refractive_index": {"mean": 4.197, "standard_error": 0.085, "cells": 6}, "tauc_gap_ev": {"mean": 0.572, "standard_error": 0.035, "cells": 6}, "mean_coordination": {"mean": 3.137, "standard_error": 0.01, "cells": 6}, "mean_bond_length_angstrom": {"mean": 2.517, "standard_error": 0.005, "cells": 6}, "formation_energy_ev_per_atom": {"mean": -0.048, "standard_error": 0.002, "cells": 6}, "reuss_lower_bound_on_youngs_modulus_gpa": null, "neighbours": {"Ge": {"Ge": {"number": 1.673, "median_distance_angstrom": 2.502}, "Sb": {"number": 0.456, "median_distance_angstrom": 2.704}, "Se": {"number": 1.65, "median_distance_angstrom": 2.442}}, "Sb": {"Ge": {"number": 1.861, "median_distance_angstrom": 2.704}, "Sb": {"number": 0.639, "median_distance_angstrom": 2.894}, "Se": {"number": 0.736, "median_distance_angstrom": 2.64}}, "Se": {"Ge": {"number": 2.073, "median_distance_angstrom": 2.442}, "Sb": {"number": 0.226, "median_distance_angstrom": 2.64}}}, "spectrum": {"note": "Near and below the gap it includes the defect states that so fast a quench leaves. There one cell's transition can dominate, and so coarse a mesh can exaggerate it. Points that those lowest transitions dominate are left out.", "photon_energy_ev": [0.1, 1.1, 1.6, 2.1, 2.6, 3.1, 3.6], "epsilon_2": [0.0, 6.044, 8.397, 10.885, 11.986, 13.194, 13.749]}, "each_cells_hse06_gap_between_levels_at_gamma_ev": [0.769, 0.468, 0.438, 0.74, 0.625, 0.655], "hse06_shift_of_the_spectrum_ev": 0.287, "each_cells_refractive_index": [4.367, 4.472, 3.989, 3.923, 4.241, 4.18], "notes_on_the_results": {"why_null": "Values of youngs_modulus_gpa and reuss_lower_bound_on_youngs_modulus_gpa that aren't known to be sound are left out.", "remarks": ["Cell 1 gave no response to a field. As VASP had left it, its gap in r²SCAN is under 0.25 eV on the spectrum's finer mesh, which is too narrow for a finite field, and its response is left out.", "Cell 2 gave no response to a field. As VASP had left it, its gap in r²SCAN is under 0.25 eV, which is too narrow for a finite field.", "Cell 3 gave no response to a field. As VASP had left it, its gap in r²SCAN is under 0.25 eV, which is too narrow for a finite field.", "Cell 4 gave no response to a field. As VASP had left it, its ε∞ was very uneven or far too large, as a level in the gap can make it, and is left out.", "HSE06's highest filled and lowest empty levels at Γ may be a defect's.", "HSE06's shift is how much further apart it puts the six levels on each side of the gap, on average, than r²SCAN does.", "Tauc's line is fitted to the cells' mean r²SCAN spectrum of independent electrons, raised by HSE06's shift, where α is 100,000 to 400,000 cm⁻¹.", "The cells that have a spectrum have a mean density of 5.066 g/cm³.", "These cells' mean spectrum absorbs at the index's wavelength (α is about 50,000 cm⁻¹), so that figure is the real part."]}, "run_times": ["melt and quench on a learned NEP in LAMMPS, and an anneal on PET-MAD-S 1.6, 6 runs (100 atoms): 762 to 1,292 s each on 4 vCPUs (AMD EPYC, Intel Xeon).", "r²SCAN+rVV10 relaxation in our DFT code, 6 runs (100 atoms): 77 to 197 s each on 8 vCPUs (AMD EPYC, Intel Xeon).", "r²SCAN optical spectrum and HSE06 levels in our DFT code, 6 runs (100 atoms): 116 to 446 s each on 16 vCPUs (AMD EPYC, Intel Xeon)."]}